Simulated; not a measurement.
{"formula": "Sr4YS5", "space_group": "I4/m", "property": "optical response and colour of a metal", "method": {"name": "r²SCAN+rVV10", "program": "dft", "known_error": "In our tests on 21 metals, its reflectance near 633 nm missed the measured one by 4 percentage points in the median, but by 19 to 28 in copper, TiN and AuAl₂, and in an earlier test by 38 in VN."}, "notes": ["The spectrum is that of independent particles, without local fields or spin–orbit coupling. The free electrons' damping isn't calculated, but taken as 0.1 eV. The transitions between bands are smeared by 0.1 eV, and their lifetimes, which would smooth peaks and dips, are left out.", "A reflectance is a flat surface's at normal incidence, and the colour is that of its mirror reflection in daylight. They and ε are means over polarisations. The film is free-standing and has that mean ε, and the sunlight is AM1.5G. The sphere is far smaller than the wavelength, and a value for a range is a mean over photon energy.", "The lowest plasmon is taken as the first energy at which ε₁ rises through zero with an ε₂ under 2, or under 5 if that zero is sharp. The strongest peak of energy loss can lie far higher."], "structure": {"cell": {"a": 9.309, "c": 5.891}, "sites": [["Sr", "8h", 0.1999, 0.4033, 0], ["Y", "2a", 0, 0, 0], ["S", "2b", 0, 0, 0.5], ["S", "8h", 0.0953, 0.7143, 0]], "relaxed_in": "r²SCAN+rVV10", "starting_structure": "a calculated one from the Alexandria database"}, "values": {"unscreened_plasma_energy_of_free_electrons_eV": 2.83, "least_unscreened_plasma_energy_over_polarisations_eV": 2.69, "polarisation_of_plasmon_and_onset": "along c", "lowest_plasmon_eV": 1.44, "interband_onset_eV": null, "width_of_clear_window_above_plasmon_eV": 2.31, "reflectance_percent": {"450 nm": 12, "550 nm": 8, "633 nm": 5, "650 nm": 4}, "permittivity_at_633_nm": {"ε1": 2.4, "ε2": 0.29}, "interband_ε2": {"0.5 eV": 2.3, "0.75 eV": 1.5, "1 eV": 0.79, "1.25 eV": 0.54, "1.5 eV": 0.35, "2 eV": 0.17, "3 eV": 0.08, "5 eV": 4.5}, "colour_CIELAB": {"L*": 34, "a*": -4, "b*": -12, "C*": 13}, "sunlight_absorbed_by_an_opaque_piece_percent": 71, "daylight_through_a_10_nm_film_percent": 96, "width_of_hyperbolic_range_eV": 0.0, "absorption_of_a_small_sphere_in_water_um2_per_um3": {"400 to 700 nm": 1.1, "700 to 1350 nm": 24}, "mean_interband_ε2_from_800_to_2500_nm": 0.98}, "ground_state": {"method": "r²SCAN+rVV10", "program": "dft", "energy_above_hull_meV_per_atom": 38, "magnetic_order": "none"}, "notes_on_the_results": {"notes": ["The free electrons' plasma energy is 2.83 eV (2.7 across c and 3.1 along c). The plasmon is given for light polarised along c, where the crystal conducts best. With the transitions between bands, the lowest plasmon lies at 1.44 eV, where that polarisation's ε₁ rises through zero and ε₂, with the free electrons' part, is 0.39. By axis, the lowest plasmons are: 1.42 eV across c and 1.44 eV along c.", "For light polarised along c, the ε₂ of the transitions between bands is already over 1 at 0.3 eV, the lowest energy that is looked at, so no onset is given. But it falls under 1 higher up. Counting only energies below 5 eV, it stays there longest from 0.43 eV, and that stretch ends at 3.75 eV. It stays under 1 from the plasmon up to 3.75 eV, which is a clear window of 2.31 eV.", "Between 0.5 and 5 eV, a small sphere of it in water absorbs with its most prominent peak at 1.09 eV, where its cross-section for each volume is 96 μm² per μm³ and ε is −3.6 + 0.86i for the polarisation that absorbs most. The sphere's plasmon needs ε₁ near −3.5 and a small ε₂."]}, "run_times": {"this_property": ["r²SCAN+rVV10 single point with independent-particle optics (10 atoms, 256 k-points, 128-point k-mesh for the optics, 139 bands, k·p interpolation between the k-points): 74 s on 4 vCPUs (AMD EPYC)."]}}